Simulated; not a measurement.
{"formula": "Cs5H4Br", "space_group": "C2/m", "property": "band gap", "method": {"name": "HSE06, without phonons or spin–orbit coupling, but for the values that name the coupling", "program": "dft", "known_error": "In our tests on 150 semiconductors to which it gave 1 to 4 eV, HSE06 missed the measured gap by 0.3 eV on average, and was up to about 1 eV too narrow in ionic ones."}, "notes": ["Coordinates of k are in the reciprocal axes of the conventional cell."], "values": {"band_gap_eV": 3.86, "gap_type": "direct", "valence_top_at": "zone-boundary point k = (0.5, 0.5, −0.5)", "conduction_bottom_at": "zone-boundary point k = (0.5, 0.5, −0.5)", "least_direct_gap_eV": 3.86, "band_gap_with_spin_orbit_eV": 3.86}, "structure": {"cell": {"a": 15.195, "b": 4.596, "c": 11.331, "beta": 119.22}, "sites": [["Cs", "2a", 0, 0, 0], ["Cs", "4i", 0.2076, 0, 0.822], ["Cs", "4i", 0.3844, 0, 0.6173], ["H", "4i", 0.2039, 0, 0.2872], ["H", "4i", 0.4072, 0, 0.1013], ["Br", "2c", 0, 0, 0.5]], "relaxed_in": "r²SCAN+rVV10", "starting_structure": "a calculated one from the Alexandria database"}, "ground_state": {"method": "r²SCAN+rVV10", "program": "dft", "energy_above_hull_meV_per_atom": 31, "band_gap_eV": 3.18, "magnetic_order": "none"}, "notes_on_the_results": {"notes": ["The conduction bands are as low at the zone-boundary point k = (1, 0, −0.5), to within 0.01 eV.", "Spin–orbit coupling doesn't change the gap in r²SCAN on this structure, and so is taken not to change HSE06's."]}, "run_times": {"this_property": ["HSE06 single point with band energies (10 atoms, 24 k-points, bands at 6 k-points): 10 s on 16 vCPUs (AMD EPYC).", "r²SCAN single point, 2 runs (10 atoms): 5 s (30 k-points) and 13 s (108 k-points) on 4 vCPUs.", "r²SCAN single point with band energies (10 atoms, 30 k-points, bands at 64 k-points): 5 s on 16 vCPUs (Intel Xeon).", "r²SCAN single point with band energies, 2 runs (10 atoms, 30 k-points): 5 s (bands at 10 k-points) and 17 s (bands at 40 k-points) on 4 vCPUs.", "r²SCAN+SOC single point with band energies (10 atoms, 30 k-points, with a search for the band edges over many further k-points): 10 s on 16 vCPUs (Intel Xeon).", "Together these used 9.3 vCPU-minutes.", "Of these, the runs added for a study of the band edges with spin–orbit coupling (methods run: r²SCAN, r²SCAN+SOC) used 6.7 vCPU-minutes.", "A calculation may also rest on runs that weren't added for it."]}}